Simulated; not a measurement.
{"formula": "NpPt3", "space_group": "P6_3/mmc", "property": "plasma frequency and Fermi velocity", "method": {"name": "r²SCAN", "program": "The DFT code and BoltzTraP2 26.3.1", "known_error": "In our tests on 28 metals, its plasma frequencies missed the measured ones by 13% in the median and were mostly too high, most of all in the magnets Fe and FeSn, at 1.7 and 2.6 times the measured."}, "notes": ["BoltzTraP2 interpolated the bands from 2576 irreducible k-points. The sums over the Fermi surface are at 300 K, without spin–orbit coupling. The plasma frequency is Drude's, unscreened. All electrons are taken to have one mean free path λ, which isn't calculated. Correlations that make electrons heavier are left out.", "In reality an actinide's 5f bands are much changed by spin–orbit coupling and by correlation, which are left out, so these figures are only a rough guide wherever those bands reach the Fermi level.", "These are the figures of the magnetic order that is given, and can change much with that order.", "The remaining notes are on the crystal's structure and ground state.", "A partly filled 5f shell has several states in r²SCAN, and a calculation can end in one that is up to 0.1 eV per atom above the lowest, with another gap and another ranking of the magnetic orders. In our tests, r²SCAN's volumes for metals with moments on uranium, plutonium or americium ran from 6% too small to 15% too large.", "The ground state's moments on neptunium are the spins alone, without the orbital moments that spin–orbit coupling brings. The real moments on neptunium, and their order, may be quite different, and in many such metals they vanish.", "DFT can miss strong correlation in the 5f bands of neptunium, so the real states at the Fermi level may be quite different.", "r²SCAN can give a metal moments that are too large, or that the real one lacks, and can choose the wrong order."], "caution": "The crystal's structure or ground state is in some doubt; see the notes after the results.", "values": {"plasma_frequency_eV": 1.51, "rms_fermi_velocity_1e5_m_per_s": 2.18, "resistivity_times_mean_free_path_1e-16_ohm_m2": 59.9, "lowest_plasma_frequency_eV": 1.35, "highest_plasma_frequency_eV": 1.8, "resistivity_times_mean_free_path_along_best_axis_1e-16_ohm_m2": 46.5, "resistivity_times_mean_free_path_along_worst_axis_1e-16_ohm_m2": 69.9, "spin_polarisation_of_current_percent": -11}, "structure": {"cell": {"a": 5.857, "c": 9.594}, "sites": [["Np", "2a", 0, 0, 0], ["Np", "2c", "1/3", "2/3", 0.25], ["Pt", "6g", 0.5, 0, 0], ["Pt", "6h", 0.827, 0.654, 0.25]], "relaxed_in": "r²SCAN", "starting_structure": "a calculated one from the Materials Project"}, "ground_state": {"method": "r²SCAN", "program": "dft", "energy_above_hull_meV_per_atom": 0, "magnetic_order": "ferrimagnetic", "kind_of_order_is_decided_in_this_method": false}, "notes_on_the_results": {"notes": ["The plasma frequency is 1.35 eV in the ab plane and 1.80 along c, with a root mean square of 1.51.", "The resistivity times λ is 69.9 × 10⁻¹⁶ Ω m² in the ab plane and 46.5 along c, with a harmonic mean of 59.9.", "The mean plasma frequency is 1.01 eV for the majority spin and 1.13 eV for the minority spin, which add in squares. In these sums the two spins have 0.24 and 0.09 states per eV and atom, with root-mean-square velocities of 1.72 and 3.06 × 10⁵ m/s. With one relaxation time, the current's spin polarisation is 11%, in favour of the minority spin.", "The remaining notes are on the crystal's structure and ground state.", "The magnetic order is undecided, since the states that were compared may fill their orbitals differently.", "Spin–orbit coupling takes the ground state's density of states at the Fermi level from 0.33 to 0.42 per eV per atom."]}, "run_times": {"this_property": ["r²SCAN single point with band energies, 21 runs (16 atoms, 600 k-points, spin-polarised): from 9.6 min (bands at 180 k-points) to 20 min (bands at 320 k-points) on 16 vCPUs (AMD EPYC), summing to 5.3 h.", "BoltzTraP2, band interpolation and Boltzmann transport, 6 runs (16 atoms, 25 bands): from 5 s (30 irreducible k-points) to 94 s (2,576 irreducible k-points) on 4 vCPUs (AMD EPYC), summing to 2.5 min.", "Together these used 84 vCPU-hours."]}}